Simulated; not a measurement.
{"formula": "Y2Pt2In3", "space_group": "C2/m", "property": "optical response and colour of a metal", "method": {"name": "r²SCAN", "program": "dft", "known_error": "In our tests on 21 metals, its reflectance near 633 nm missed the measured one by 4 percentage points in the median, but by 19 to 28 in copper, TiN and AuAl₂, and in an earlier test by 38 in VN."}, "notes": ["The spectrum is that of independent particles, without local fields or spin–orbit coupling. The free electrons' damping isn't calculated, but taken as 0.1 eV. The transitions between bands are smeared by 0.1 eV, and their lifetimes, which would smooth peaks and dips, are left out.", "A reflectance is a flat surface's at normal incidence, and the colour is that of its mirror reflection in daylight. They and ε are means over polarisations. The film is free-standing and has that mean ε, and the sunlight is AM1.5G. The sphere is far smaller than the wavelength, and a value for a range is a mean over photon energy.", "The lowest plasmon is taken as the first energy at which ε₁ rises through zero with an ε₂ under 2, or under 5 if that zero is sharp. The strongest peak of energy loss can lie far higher. Over 8 eV ε₁ often grazes zero, so the plasmon can be many eV wide, and another zero could have counted. Its energy hasn't been tested against measurement."], "values": {"unscreened_plasma_energy_of_free_electrons_eV": 4.08, "least_unscreened_plasma_energy_over_polarisations_eV": 3.76, "polarisation_of_plasmon_and_onset": "in the direction in which the crystal conducts best", "lowest_plasmon_eV": 12.49, "interband_onset_eV": null, "reflectance_percent": {"450 nm": 48, "550 nm": 54, "633 nm": 56, "650 nm": 57}, "permittivity_at_633_nm": {"ε1": -4.8, "ε2": 17}, "interband_ε2": {"0.5 eV": 57, "0.75 eV": 43, "1 eV": 39, "1.25 eV": 29, "1.5 eV": 26, "2 eV": 16, "3 eV": 9.9, "5 eV": 7.5}, "plasmonic_quality_−ε1/ε2_at_633_nm": 0.29, "colour_CIELAB": {"L*": 78, "a*": 0, "b*": 6, "C*": 6}, "sunlight_absorbed_by_an_opaque_piece_percent": 40, "daylight_through_a_10_nm_film_percent": 29, "width_of_hyperbolic_range_eV": 0.0, "absorption_of_a_small_sphere_in_water_um2_per_um3": {"400 to 700 nm": 20, "700 to 1350 nm": 5.3}, "mean_interband_ε2_from_800_to_2500_nm": 37}, "structure": {"cell": {"a": 10.421, "b": 4.369, "c": 7.367, "beta": 112.42}, "sites": [["Y", "4i", 0.3512, 0, 0.2049], ["Pt", "4i", 0.3464, 0, 0.7939], ["In", "2a", 0, 0, 0], ["In", "4i", 0.123, 0, 0.4427]], "relaxed_in": "r²SCAN", "starting_structure": "a calculated one from the Alexandria database"}, "ground_state": {"method": "r²SCAN", "program": "dft", "energy_above_hull_meV_per_atom": 76, "magnetic_order": "none"}, "notes_on_the_results": {"notes": ["The free electrons' plasma energy is 4.08 eV (4.4 along b, 4.0 at 13° from a and 3.8 at 36° from c). The plasmon is given for light polarised in the direction in which the crystal conducts best. That polarisation's ε₁ first rises through zero at 2.85 eV, but with an ε₂ of 9.5 that is too damped to count as a plasmon. The lowest zero that is sharp, or has little loss, is the plasmon at 12.49 eV.", "For light polarised in the direction in which the crystal conducts best, the ε₂ of the transitions between bands is already over 1 at 0.3 eV, the lowest energy that is looked at, so no onset is given. A clear window, in which it stays under 1 just above the plasmon, is looked for only where the plasmon lies under 5 eV.", "At 633 nm, by axis, ε is −8.1 + 20i at 43° from c, −4.6 + 18i along b and −1.8 + 13i at 21° from a. Depending on the polarisation, the reflectance runs from 49 to 62%, a contrast of 13 points.", "The absorption of a small sphere of it in water has no strong, clear peak between 0.5 and 5 eV, but rises to 64 μm² per μm³ by 5 eV. The sphere's plasmon needs ε₁ near −3.5 and a small ε₂.", "From 2.44 eV to 3.81 eV, ε₁ is negative for one polarisation and positive for another, and that is the widest of several such stretches. But to count as hyperbolic it has to be larger in size than ε₂ in both, and no such range is 0.05 eV wide. Within that stretch it comes nearest at 3.14 eV, where ε is −1.8 + 8.9i at 38° from a and 1.9 + 9.5i along b."]}, "run_times": {"this_property": ["r²SCAN single point with independent-particle optics (7 atoms, 400 k-points, 200-point k-mesh for the optics, 115 bands, k·p interpolation between the k-points): 86 s on 4 vCPUs (AMD EPYC)."]}}